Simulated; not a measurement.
{"formula": "Li2AgBrCl2", "space_group": "Cmc2_1", "property": "electric field gradients and quadrupole couplings", "method": {"name": "r²SCAN", "program": "dft", "known_error": "In our tests on 74 crystals, 83 quadrupole couplings of various elements lay typically 10% from the measured ones, and within 25% four times in five, though small ones can be far off."}, "notes": ["The gradients are for atoms at rest. Vzz is the tensor's principal value of largest size. A coupling is the size of eQVzz/h, for the isotope's tabulated quadrupole moment Q (Stone, IAEA, INDC(NDS)-0833, 2021).", "The remaining notes are on the crystal's structure and ground state.", "r²SCAN puts Cu's and Ag's filled d levels too high, so such a compound's gap is typically 1 to 2 eV too narrow, and can close."], "structure": {"cell": {"a": 12.43, "b": 7.02, "c": 6.453}, "sites": [["Li", "8b", 0.1776, 0.157, 0], ["Ag", "4a", 0, 0.3148, 0.4668], ["Br", "4a", 0, 0.3054, 0.8937], ["Cl", "8b", 0.1816, 0.1551, 0.3656]], "relaxed_in": "r²SCAN", "starting_structure": "a calculated one from the Alexandria database"}, "values": {"sites": {"Li": {"Vzz_1e21_V_per_m2": 0.033, "asymmetry": 0.05, "isotope": "7Li", "quadrupole_coupling_size_MHz": 0.032, "highest_NQR_line_MHz": 0.016}, "Ag": {"Vzz_1e21_V_per_m2": 2.0, "asymmetry": 0.67}, "Br": {"Vzz_1e21_V_per_m2": -6.77, "asymmetry": 0.49, "isotope": "79Br", "quadrupole_coupling_size_MHz": 50.5, "highest_NQR_line_MHz": 26.2}, "Cl": {"Vzz_1e21_V_per_m2": 3.37, "asymmetry": 0.0, "Vzz_axis": "towards a neighbouring Ag", "isotope": "35Cl", "quadrupole_coupling_size_MHz": 6.66, "highest_NQR_line_MHz": 3.33}}}, "ground_state": {"method": "r²SCAN", "program": "dft", "energy_above_hull_meV_per_atom": 35, "magnetic_order": "none"}, "notes_on_the_results": {"notes": ["Among the atoms of Cl, Vzz lies along 4 different directions.", "By Löwdin's projections, Cl's p orbital along the axis of Vzz holds 1.89 electrons, and the two across it 1.93 each on average. These counts move charge from anions to cations, so they compare only between sites with like neighbours, and to about 0.03 electron. In our tests an imbalance of under 0.2 electron followed the gradient poorly."]}, "run_times": {"this_property": ["r²SCAN single point with electric field gradients (12 atoms, 144 k-points): 32 s on 4 vCPUs (Intel Xeon).", "r²SCAN single point (12 atoms, 144 k-points): 39 s on 4 vCPUs (Intel Xeon).", "Together these used 4.7 vCPU-minutes."]}}